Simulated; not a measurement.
{"formula": "NH4CdBr3", "space_group": "Pnma", "property": "orbital make-up of the electronic states", "method": {"name": "r²SCAN+rVV10, with Löwdin's projections of the states", "program": "our DFT code", "known_error": "In our tests on 61 crystals, our DFT code and VASP agreed within 0.05 eV on a centre and 1 point on a share nine times in ten, but another choice of orbitals often changes a share by 10 to 60% of itself, and typically moves a centre by 0.1 eV, or by 0.3 for an early metal's d and 0.7 for a metal's p."}, "notes": ["Our DFT code projects the states on free atoms' orbitals, made orthogonal by Löwdin's method, and our own script averages over energy, so counts and shares are approximate.", "A shell's centre is the mean energy of the middle 80% of its filled states, over all its element's atoms, and its marks are the means around their 10% and 90% points. Its count includes its share of the bonds, so a formally empty shell has one too.", "What a shell has below the lowest energy that is counted, as in the 2s bands of N, O and F, is left out, so its count can be short.", "In our tests against measurement (in arXiv:1505.05245 and arXiv:2007.11150), r²SCAN put the d states of Zn and Cd 1.6 to 3.2 eV too high.", "Energies are from the valence-band top, and states are counted down to −12 eV, or −17 for Cd 4d. A shell may have gaps between its marks, so its centre is a mean and needn't be a level. Weight in a distant band can pull a mark far out, and the centre too.", "The shares of the highest filled and the lowest empty state are means over any states that are degenerate with them. Those within 0.3 eV can differ, since a flatter band nearby can outweigh that state.", "These states are calculated without spin–orbit coupling, which would split Br 4p.", "The remaining notes are on the crystal's structure and ground state.", "The gap in r²SCAN+rVV10 is typically 20 to 30% too narrow, by our tests."], "caution": "Some of these results are doubtful; see the notes after them.", "structure": {"cell": {"a": 9.53, "b": 4.134, "c": 15.418}, "sites": [["N", "4c", 0.0512, 0.25, 0.1743], ["H", "4c", 0.0801, 0.25, 0.1104], ["H", "4c", 0.1381, 0.25, 0.2134], ["H", "8d", -0.011, 0.0517, 0.1868], ["Cd", "4c", 0.3372, 0.25, 0.9443], ["Br", "4c", 0.2198, 0.25, 0.7854], ["Br", "4c", 0.3321, 0.25, 0.5055], ["Br", "4c", 0.475, 0.25, 0.1047]], "relaxed_in": "r²SCAN+rVV10", "starting_structure": "a calculated one from the Materials Project"}, "values": {"filled_shells": {"N 2p": {"electrons_per_atom": 4.2, "centre_eV": -8.02, "lower_mark_eV": -8.2, "upper_mark_eV": -7.4}, "H 1s": {"electrons_per_atom": 0.5, "centre_eV": -8.02, "lower_mark_eV": -8.2, "upper_mark_eV": -6.6}, "Cd 4d": {"electrons_per_atom": 10.0, "centre_eV": -6.99, "lower_mark_eV": -7.1, "upper_mark_eV": -6.9}, "Br 4p": {"electrons_per_atom": 5.7, "centre_eV": -1.23, "lower_mark_eV": -2.9, "upper_mark_eV": -0.3}}, "shares_within_0.3_eV_of_the_valence_band_top_percent": {"Br 4p": 96, "Cd 4d": 3, "the rest": 1}, "shares_within_0.3_eV_of_the_conduction_band_bottom_percent": {"Br 4p": 19, "H 1s": 9, "the rest": 72}, "shares_of_the_highest_filled_state_percent": {"Br 4p": 97, "Cd 4d": 2, "the rest": 1}, "shares_of_the_lowest_empty_state_percent": {"Br 4p": 15, "H 1s": 11, "the rest": 74}}, "ground_state": {"method": "r²SCAN+rVV10", "program": "our DFT code", "energy_above_hull_meV_per_atom": 0, "magnetic_order": "none"}, "notes_on_the_results": {"notes": ["The rest of the states lies in shells that aren't named, such as most elements' outer s, or in no orbital, as between the atoms. At the conduction-band bottom it is so large that the named shells are a poor description. Most metals' empty p shells aren't projected on, so their neighbours' counts and shares take in part of that weight."]}, "run_times": {"this_property": ["Our DFT code, r²SCAN+rVV10 single point with density of states (36 atoms, 54 k-points, 336-point k-mesh for the density of states): 58 s on 16 vCPUs (AMD EPYC)."]}}